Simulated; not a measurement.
{"material": "P6₃/mmc C(0001) on P6₃/mmc PtSb(10-10)", "family": "joints between two conductors", "design": {"substrate": "PtSb", "film": "C P6_3/mmc", "fit": 1}, "method": "One abrupt interface between two stoichiometric slabs in vacuum, at 0 K, with the film strained to the substrate. Indices are on the axes of each space group's standard setting. Each crystal was relaxed beforehand in r²SCAN+rVV10 in VASP. The learned potential PET-MAD ranked its faces and endings, and with D3 chose the arrangement, and but for magnetic metals and some other magnets set the film's thinning and inner displacements and each slab's far face, which DFT holds as they are. r²SCAN+rVV10 in our DFT code (PAW, 480 eV, dipole correction) relaxed up to 6 Å on each side of the interface, and the same atoms of each slab alone, for up to three pairs of endings. The values are those of the pair with the highest work of separation less the cost of its two cuts, which is the potential's less what the bare slabs gain in DFT.", "check_against_measurements": {"summary": "The works were compared with published values for 30 pairs. The 6 pairs of solid elements, whose values rest on estimated surface energies, were 0.27 J/m² off (root mean square), but the 24 of a metal on a carbide, nitride or boride, mostly measured as liquid drops and then raised by 28% (the median by which the solid metals' calculated surface energies exceed their liquids' measured surface tensions), were 1.3 J/m² too high on average, and their differences hardly beat predicting none (1.15 against 1.26 J/m²). The work functions of 41 faces, nearly all of elements, were 0.31 eV off, and 0.11 eV too low on average. Works between other compounds, and the distance, are unchecked. About a fifth of the library was added after this comparison: most of its magnets, ordered alloys and semimetals, every crystal of over 24 atoms, and those with Pr, Nd or a noble gas.", "properties": {"work of separation": {"bar": "missed, with an error in a change of 1.18 J/m², against a bar of 0.45 and 1.44 for predicting no change", "least_change_taken_as_resolved": "1.45 J/m²"}, "contact potential": {"bar": "missed, with an error in a change of 0.41 eV, against a bar of 0.30 and 0.82 for predicting no change", "least_change_taken_as_resolved": "0.45 eV"}}}, "warnings": ["Nothing tests how far the two crystals would react in time, or whether this interface could be grown. Other faces, endings or oxygen contents can give very different values."], "caution": "Some of these results are doubtful; see the notes after them.", "substrate": {"formula": "PtSb", "space_group": "P6_3/mmc", "lattice_lengths_A": [4.16, 4.16, 5.52], "face": "(10-10)", "cells_in_the_ending": 1, "outer_planes_before_relaxing": "Sb, Pt₂ at 1.2 Å, Sb at 2.4 Å", "on_the_relaxed_bare_face": "each element's outermost atom lies at a depth of 0.0 Å for Sb and 1.2 Å for Pt", "bare_work_function_eV": 4.66}, "film": {"formula": "C", "space_group": "P6_3/mmc", "lattice_lengths_A": [2.456, 2.456, 6.64], "face": "(0001)", "cells_in_the_ending": 1, "outer_planes_before_relaxing": "C₂, C₂ at 3.3 Å", "note": "The lattice lengths are the unstrained crystal's, and the bare levels the strained film's.", "bare_work_function_eV": 4.18}, "fit": "18 cells of C(0001) on 4 of PtSb(10-10), with [1-100] along [1-210], in 91.9 Å² and 208 atoms; the film is strained by −0.1% and −2.2% in the plane and +0.2% along its normal", "values": {"work_of_separation_J_per_m2": 0.32, "shortest_distance_across_A": 3.48, "contact_potential_eV": -0.48}, "standard_errors": {"contact_potential_eV": 0.17}, "definitions": {"work_of_separation_J_per_m2": "The energy to part the interface into two relaxed slabs, with the film still strained.", "shortest_distance_across_A": "The shortest distance between an atom of the substrate and one of the film.", "contact_potential_eV": "The film's work function less the substrate's, on the bare faces that join.", "standard_errors": "Rough allowances for tied endings, a field in a slab, charge in r²SCAN's bands or a semimetal's gap on the k-mesh. They aren't statistical, and leave out the method's own error."}, "search": ["the learned potential PET-MAD, with D3's dispersion, relaxed 32 placings, and has a work of separation of 0.23 J/m² for this one", "PtSb ends, before relaxing and in one cell of its face, in Sb, Pt₂ at 1.2 Å, Sb at 2.4 Å", "C ends, before relaxing and in one cell of its face, in C₂, C₂ at 3.3 Å"], "other_endings": [], "bonding": "shortest distance across 3.48 Å (C–Sb, the film's atom first); contacts within 1.17 times their covalent radii and 0.7 Å of both atoms' shortest: none", "structure": {"cell_A": [[4.16, 0.0, 0.0], [0.0, 22.081, 0.0], [0.0, 0.0, 40.32]], "symbols": "Sb Pt Pt Sb Sb Pt Pt Sb Sb Pt Pt Sb Sb Pt Pt Sb Sb Pt Pt Sb Sb Pt Pt Sb Sb Pt Pt Sb Sb Pt Pt Sb Sb Pt Pt Sb Sb Pt Pt Sb Sb Pt Pt Sb Sb Pt Pt Sb Sb Pt Pt Sb Sb Pt Pt Sb Sb Pt Pt Sb Sb Pt Pt Sb C C C C C C C C C C C C C C C C C C C C C C C C C C C C C C C C C C C C C C C C C C C C C C C C C C C C C C C C C C C C C C C C C C C C C C C C C C C C C C C C C C C C C C C C C C C C C C C C C C C C C C C C C C C C C C C C C C C C C C C C C C C C C C C C C C C C C C C C C C C C C C C C", "substrate_atoms": 64, "positions_from_the_learned_potential_A": [[0.0, 1.38, 6.8], [2.07, 0.01, 8.01], [2.08, 2.75, 8.01], [4.16, 4.14, 9.05], [2.08, 1.38, 10.34], [4.16, 22.08, 11.5], [4.16, 2.76, 11.5], [2.08, 4.14, 12.69], [0.0, 1.38, 13.89], [2.08, 0.01, 15.07], [2.08, 2.76, 15.08], [0.0, 4.14, 16.23], [2.08, 1.38, 17.53], [0.0, 22.08, 18.57], [0.0, 2.77, 18.56], [2.09, 4.13, 19.73], [0.0, 6.9, 6.8], [2.07, 5.53, 8.01], [2.08, 8.27, 8.01], [4.16, 9.66, 9.05], [2.08, 6.9, 10.34], [4.16, 5.52, 11.5], [4.16, 8.28, 11.5], [2.08, 9.66, 12.69], [0.0, 6.9, 13.89], [2.08, 5.53, 15.07], [2.08, 8.28, 15.08], [0.0, 9.67, 16.23], [2.09, 6.9, 17.53], [0.01, 5.51, 18.56], [0.01, 8.29, 18.57], [2.09, 9.67, 19.74], [0.0, 12.42, 6.8], [2.07, 11.05, 8.01], [2.08, 13.79, 8.01], [4.16, 15.18, 9.05], [2.08, 12.42, 10.34], [4.16, 11.04, 11.5], [4.16, 13.81, 11.5], [2.08, 15.18, 12.69], [0.0, 12.42, 13.89], [2.08, 11.05, 15.07], [2.08, 13.8, 15.08], [0.0, 15.19, 16.23], [2.09, 12.43, 17.53], [0.01, 11.04, 18.57], [0.01, 13.82, 18.56], [2.09, 15.21, 19.73], [0.0, 17.94, 6.8], [2.07, 16.57, 8.01], [2.08, 19.31, 8.01], [4.16, 20.7, 9.05], [2.08, 17.94, 10.34], [4.16, 16.56, 11.5], [4.16, 19.33, 11.5], [2.08, 20.7, 12.69], [0.0, 17.94, 13.89], [2.08, 16.57, 15.07], [2.08, 19.32, 15.08], [4.16, 20.71, 16.23], [2.09, 17.95, 17.53], [0.0, 16.56, 18.56], [0.01, 19.33, 18.56], [2.09, 20.71, 19.74], [0.97, 1.18, 33.52], [2.36, 1.18, 33.52], [0.98, 1.18, 29.99], [1.67, 2.41, 29.99], [0.89, 1.15, 26.5], [2.29, 1.16, 26.5], [0.82, 1.13, 23.05], [1.51, 2.35, 23.06], [0.97, 3.63, 33.52], [2.36, 3.63, 33.52], [0.98, 3.64, 29.99], [1.67, 4.86, 29.99], [0.91, 3.61, 26.52], [2.3, 3.62, 26.52], [0.82, 3.58, 23.09], [1.51, 4.81, 23.13], [3.05, 2.4, 33.52], [0.28, 2.4, 33.52], [3.06, 2.41, 29.99], [3.75, 3.64, 29.99], [2.98, 2.39, 26.51], [0.21, 2.39, 26.51], [2.9, 2.35, 23.06], [3.59, 3.58, 23.09], [0.97, 6.08, 33.52], [2.36, 6.08, 33.52], [0.98, 6.09, 29.99], [1.67, 7.32, 29.99], [0.91, 6.06, 26.55], [2.3, 6.06, 26.55], [0.82, 6.04, 23.14], [1.51, 7.26, 23.15], [3.05, 4.86, 33.52], [0.28, 4.86, 33.52], [3.06, 4.86, 29.99], [3.75, 6.09, 29.99], [2.99, 4.84, 26.54], [0.22, 4.84, 26.53], [2.9, 4.8, 23.13], [3.59, 6.03, 23.14], [0.97, 8.54, 33.52], [2.36, 8.54, 33.52], [0.98, 8.54, 29.99], [1.67, 9.77, 29.99], [0.91, 8.52, 26.56], [2.3, 8.52, 26.56], [0.82, 8.48, 23.17], [1.51, 9.71, 23.19], [3.05, 7.31, 33.52], [0.28, 7.31, 33.52], [3.06, 7.32, 29.99], [3.75, 8.54, 29.99], [2.99, 7.29, 26.55], [0.22, 7.29, 26.55], [2.9, 7.26, 23.15], [3.59, 8.48, 23.17], [0.97, 10.99, 33.52], [2.36, 10.99, 33.52], [0.98, 11.0, 29.99], [1.67, 12.22, 29.99], [0.91, 10.97, 26.56], [2.3, 10.97, 26.56], [0.82, 10.94, 23.18], [1.51, 12.16, 23.17], [3.05, 9.76, 33.52], [0.28, 9.76, 33.52], [3.06, 9.77, 29.99], [3.75, 11.0, 29.99], [2.99, 9.75, 26.56], [0.22, 9.75, 26.56], [2.9, 9.71, 23.19], [3.59, 10.94, 23.18], [0.97, 13.44, 33.52], [2.36, 13.44, 33.52], [0.98, 13.45, 29.99], [1.67, 14.68, 29.99], [0.91, 13.42, 26.54], [2.3, 13.42, 26.55], [0.82, 13.39, 23.16], [1.51, 14.62, 23.15], [3.05, 12.22, 33.52], [0.28, 12.22, 33.52], [3.06, 12.22, 29.99], [3.75, 13.45, 29.99], [2.99, 12.2, 26.55], [0.22, 12.2, 26.56], [2.9, 12.16, 23.16], [3.59, 13.39, 23.15], [0.97, 15.9, 33.52], [2.36, 15.9, 33.52], [0.98, 15.9, 29.99], [1.67, 17.13, 29.99], [0.9, 15.88, 26.51], [2.29, 15.88, 26.52], [0.82, 15.85, 23.11], [1.51, 17.07, 23.07], [3.05, 14.67, 33.52], [0.28, 14.67, 33.52], [3.06, 14.68, 29.99], [3.75, 15.9, 29.99], [2.99, 14.65, 26.53], [0.22, 14.65, 26.53], [2.9, 14.61, 23.14], [3.59, 15.84, 23.1], [0.97, 18.35, 33.52], [2.36, 18.35, 33.52], [0.98, 18.36, 29.99], [1.67, 19.59, 29.99], [0.9, 18.33, 26.5], [2.29, 18.33, 26.5], [0.82, 18.3, 23.06], [1.51, 19.52, 23.05], [3.05, 17.12, 33.52], [0.28, 17.12, 33.52], [3.06, 17.13, 29.99], [3.75, 18.36, 29.99], [2.98, 17.1, 26.51], [0.21, 17.1, 26.51], [2.9, 17.07, 23.06], [3.59, 18.3, 23.05], [0.97, 20.8, 33.52], [2.36, 20.8, 33.52], [0.98, 20.81, 29.99], [1.67, 22.04, 29.99], [0.89, 20.78, 26.49], [2.29, 20.78, 26.5], [0.82, 20.75, 23.05], [1.51, 21.98, 23.04], [3.05, 19.58, 33.52], [0.28, 19.58, 33.52], [3.06, 19.58, 29.99], [3.75, 20.81, 29.99], [2.98, 19.56, 26.5], [0.21, 19.56, 26.49], [2.9, 19.52, 23.05], [3.59, 20.75, 23.05], [3.05, 22.03, 33.52], [0.28, 22.03, 33.52], [3.06, 22.04, 29.99], [3.75, 1.18, 29.99], [2.98, 22.01, 26.5], [0.21, 22.01, 26.5], [2.9, 21.98, 23.04], [3.59, 1.12, 23.04]], "relaxed_positions_A": [[0.0, 1.38, 6.8], [2.07, 0.01, 8.01], [2.08, 2.75, 8.01], [4.16, 4.14, 9.05], [2.08, 1.38, 10.34], [4.16, 22.08, 11.5], [4.16, 2.76, 11.5], [2.08, 4.14, 12.69], [0.0, 1.38, 13.89], [2.08, 0.01, 15.08], [2.08, 2.75, 15.08], [0.0, 4.14, 16.22], [2.09, 1.38, 17.55], [0.01, 22.08, 18.55], [0.01, 2.76, 18.56], [2.09, 4.13, 19.73], [0.0, 6.9, 6.8], [2.07, 5.53, 8.01], [2.08, 8.27, 8.01], [4.16, 9.66, 9.05], [2.08, 6.9, 10.34], [4.16, 5.52, 11.5], [4.16, 8.28, 11.5], [2.08, 9.66, 12.69], [0.0, 6.9, 13.89], [2.08, 5.53, 15.08], [2.08, 8.27, 15.09], [0.0, 9.66, 16.23], [2.08, 6.9, 17.56], [0.01, 5.51, 18.57], [0.0, 8.29, 18.57], [2.08, 9.66, 19.74], [0.0, 12.42, 6.8], [2.07, 11.05, 8.01], [2.08, 13.79, 8.01], [4.16, 15.18, 9.05], [2.08, 12.42, 10.34], [4.16, 11.04, 11.5], [4.16, 13.81, 11.5], [2.08, 15.18, 12.69], [0.0, 12.42, 13.89], [2.08, 11.05, 15.08], [2.08, 13.79, 15.09], [0.0, 15.18, 16.22], [2.08, 12.42, 17.56], [0.0, 11.04, 18.57], [0.0, 13.81, 18.57], [2.08, 15.19, 19.74], [0.0, 17.94, 6.8], [2.07, 16.57, 8.01], [2.08, 19.31, 8.01], [4.16, 20.7, 9.05], [2.08, 17.94, 10.34], [4.16, 16.56, 11.5], [4.16, 19.33, 11.5], [2.08, 20.7, 12.69], [0.0, 17.94, 13.89], [2.08, 16.57, 15.08], [2.08, 19.31, 15.08], [4.16, 20.7, 16.22], [2.08, 17.94, 17.55], [0.0, 16.56, 18.57], [0.0, 19.33, 18.56], [2.08, 20.7, 19.72], [0.76, 1.14, 33.38], [2.15, 1.14, 33.38], [0.77, 1.15, 29.85], [1.45, 2.37, 29.85], [0.91, 1.14, 26.48], [2.3, 1.13, 26.48], [0.82, 1.15, 23.09], [1.51, 2.37, 23.1], [0.76, 3.59, 33.38], [2.15, 3.59, 33.38], [0.77, 3.6, 29.85], [1.45, 4.83, 29.85], [0.91, 3.59, 26.49], [2.3, 3.59, 26.49], [0.82, 3.6, 23.12], [1.51, 4.83, 23.14], [2.84, 2.36, 33.38], [0.07, 2.36, 33.38], [2.85, 2.37, 29.85], [3.53, 3.6, 29.85], [2.99, 2.36, 26.49], [0.22, 2.36, 26.49], [2.9, 2.37, 23.1], [3.59, 3.6, 23.12], [0.76, 6.04, 33.38], [2.15, 6.04, 33.38], [0.77, 6.05, 29.85], [1.45, 7.28, 29.85], [0.91, 6.04, 26.5], [2.3, 6.04, 26.5], [0.82, 6.05, 23.14], [1.51, 7.28, 23.14], [2.84, 4.82, 33.38], [0.07, 4.82, 33.38], [2.85, 4.83, 29.85], [3.53, 6.05, 29.85], [2.99, 4.81, 26.5], [0.22, 4.82, 26.5], [2.9, 4.83, 23.14], [3.59, 6.06, 23.13], [0.76, 8.5, 33.38], [2.15, 8.5, 33.38], [0.77, 8.51, 29.85], [1.45, 9.73, 29.85], [0.91, 8.5, 26.51], [2.3, 8.49, 26.51], [0.82, 8.51, 23.16], [1.51, 9.74, 23.17], [2.84, 7.27, 33.38], [0.07, 7.27, 33.38], [2.85, 7.28, 29.85], [3.53, 8.51, 29.85], [2.99, 7.27, 26.5], [0.22, 7.27, 26.5], [2.9, 7.28, 23.14], [3.59, 8.51, 23.15], [0.76, 10.95, 33.38], [2.15, 10.95, 33.38], [0.77, 10.96, 29.85], [1.45, 12.19, 29.85], [0.91, 10.95, 26.51], [2.3, 10.95, 26.51], [0.82, 10.96, 23.16], [1.51, 12.19, 23.14], [2.84, 9.73, 33.38], [0.07, 9.73, 33.38], [2.85, 9.73, 29.85], [3.53, 10.96, 29.85], [2.99, 9.72, 26.51], [0.22, 9.72, 26.51], [2.9, 9.73, 23.17], [3.59, 10.96, 23.15], [0.76, 13.41, 33.38], [2.15, 13.41, 33.38], [0.77, 13.41, 29.85], [1.45, 14.64, 29.85], [0.91, 13.41, 26.5], [2.3, 13.4, 26.5], [0.82, 13.42, 23.14], [1.51, 14.64, 23.14], [2.84, 12.18, 33.38], [0.07, 12.18, 33.38], [2.85, 12.19, 29.85], [3.53, 13.41, 29.85], [2.99, 12.17, 26.5], [0.22, 12.18, 26.5], [2.9, 12.19, 23.14], [3.59, 13.41, 23.14], [0.76, 15.86, 33.38], [2.15, 15.86, 33.38], [0.77, 15.87, 29.85], [1.45, 17.09, 29.85], [0.91, 15.86, 26.49], [2.3, 15.86, 26.49], [0.82, 15.87, 23.12], [1.51, 17.1, 23.1], [2.84, 14.63, 33.38], [0.07, 14.63, 33.38], [2.85, 14.64, 29.85], [3.53, 15.87, 29.85], [2.99, 14.63, 26.49], [0.22, 14.63, 26.49], [2.9, 14.64, 23.14], [3.59, 15.86, 23.12], [0.76, 18.31, 33.38], [2.15, 18.31, 33.38], [0.77, 18.32, 29.85], [1.45, 19.55, 29.85], [0.91, 18.31, 26.48], [2.3, 18.31, 26.48], [0.82, 18.32, 23.09], [1.51, 19.55, 23.1], [2.84, 17.09, 33.38], [0.07, 17.09, 33.38], [2.85, 17.09, 29.85], [3.53, 18.32, 29.85], [2.99, 17.08, 26.49], [0.22, 17.08, 26.48], [2.9, 17.09, 23.1], [3.59, 18.32, 23.09], [0.76, 20.77, 33.38], [2.15, 20.77, 33.38], [0.77, 20.77, 29.85], [1.45, 22.0, 29.85], [0.91, 20.76, 26.48], [2.3, 20.76, 26.48], [0.82, 20.78, 23.1], [1.51, 22.0, 23.1], [2.84, 19.54, 33.38], [0.07, 19.54, 33.38], [2.85, 19.55, 29.85], [3.53, 20.77, 29.85], [2.99, 19.54, 26.48], [0.22, 19.54, 26.48], [2.9, 19.54, 23.1], [3.59, 20.77, 23.1], [2.84, 21.99, 33.38], [0.07, 21.99, 33.38], [2.85, 22.0, 29.85], [3.53, 1.15, 29.85], [2.99, 21.99, 26.48], [0.22, 21.99, 26.48], [2.9, 22.0, 23.1], [3.59, 1.15, 23.1]], "largest_force_eV_per_A": 0.144}, "notes_on_the_results": {"warnings": ["C has few states at its Fermi level, which its faces, strain or doping can therefore move, and it's calculated without spin–orbit coupling. On this k-mesh its slab shows a gap of 0.34 eV, within which that level is unsure, and the standard errors allow half of it."]}, "run_times": ["structure search with the learned potential PET-MAD and D3 (208 atoms): 991 s on 16 vCPUs (AMD EPYC).", "r²SCAN+rVV10 relaxation of a slab in our DFT code, 3 runs (64 to 208 atoms): 213 to 810 s each on 16 vCPUs (AMD EPYC).", "r²SCAN+rVV10 single point of a slab in our DFT code (208 atoms): 974 s on 60 vCPUs (Intel Xeon).", "r²SCAN+rVV10 single point of a slab in our DFT code, 2 runs (64 to 144 atoms): 227 to 362 s each on 16 vCPUs (AMD EPYC, Intel Xeon)."]}